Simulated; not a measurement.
{"series": "β-Hydride elimination from NHMe in MH3(NHMe), in the gas", "what_changes": "the central atom, M", "about": "These values are gathered from the members' own records, and the series may have further members that aren't given here. A pair of members is compared in the methods that have both. The methods disagree on it if two put it in opposite orders, each by more than any stated margin, and it's otherwise too close to tell if one is within that margin. Signs are counted likewise. A percentage is null where the mean size is within the margin. Agreement between methods doesn't show that they're right.", "quantities": [{"quantity": "the reaction's enthalpy at 298 K, in kJ/mol", "methods_and_checks": ["Single points, in Gaussian bases, on PBE0-D3(BJ) structures, with shared vibrational and spin–orbit terms. CCSD(T) is in a triple-zeta basis, with MP2's correction to quadruple zeta. A member may never have been made. The check that follows covers only the members that are marked as within it. On 16 measured enthalpies of reductive elimination (of H2, CH4, SiH4 or a halogen, mostly from groups 13 and 14), ωB97M-V is off by a mean of 11 kJ/mol (3.7%), and passes the marks that were set beforehand."], "members": [{"member": "SiH3(NHMe)", "ωB97M-V": 149.8, "PBE0-D3(BJ)": 160.0, "r²SCAN-D4": 153.4, "ωB97M(2)": 148.7, "CCSD(T)": 143.7}, {"member": "GeH3(NHMe)", "ωB97M-V": 99.3, "PBE0-D3(BJ)": 111.2, "r²SCAN-D4": 103.8, "ωB97M(2)": 101.1, "CCSD(T)": 96.4}, {"member": "SnH3(NHMe)", "ωB97M-V": 90.5, "PBE0-D3(BJ)": 101.8, "r²SCAN-D4": 96.7, "ωB97M(2)": 92.7, "CCSD(T)": 88.9}], "agreement": {"margin": 4.0, "all methods": {"on_each_member's_sign": {"agree": 3, "disagree": 0}, "on_each_pair's_order": {"agree": 3, "disagree": 0}}, "PBE0-D3(BJ) against ωB97M-V": {"on_each_member's_sign": {"agree": 3, "disagree": 0}, "on_each_pair's_order": {"agree": 3, "disagree": 0}, "mean_difference": 11.1, "mean_absolute_difference_as_percent_of_the_mean_size": 9.8, "mean_absolute_difference_in_changes_between_members_as_percent_of_their_mean_size": 2.9}, "r²SCAN-D4 against ωB97M-V": {"on_each_member's_sign": {"agree": 3, "disagree": 0}, "on_each_pair's_order": {"agree": 3, "disagree": 0}, "mean_difference": 4.77, "mean_absolute_difference_as_percent_of_the_mean_size": 4.2, "mean_absolute_difference_in_changes_between_members_as_percent_of_their_mean_size": 4.4}, "ωB97M(2) against ωB97M-V": {"on_each_member's_sign": {"agree": 3, "disagree": 0}, "on_each_pair's_order": {"agree": 3, "disagree": 0}, "mean_difference": 0.967, "mean_absolute_difference_as_percent_of_the_mean_size": 1.5, "mean_absolute_difference_in_changes_between_members_as_percent_of_their_mean_size": 5.6}, "CCSD(T) against ωB97M-V": {"on_each_member's_sign": {"agree": 3, "disagree": 0}, "on_each_pair's_order": {"agree": 3, "disagree": 0}, "mean_difference": -3.53, "mean_absolute_difference_as_percent_of_the_mean_size": 3.1, "mean_absolute_difference_in_changes_between_members_as_percent_of_their_mean_size": 7.6}}}, {"quantity": "the saddle point's enthalpy over the separate reactants at 298 K, in kJ/mol", "methods_and_checks": ["Single points, in Gaussian bases, on PBE0-D3(BJ) structures, with shared vibrational and spin–orbit terms. CCSD(T) is in a triple-zeta basis, with MP2's correction to quadruple zeta. A member may never have been made. The check that follows covers only the members that are marked as within it. A check on 9 measured activation energies (of β-hydride elimination from alkyls of B, Al and Ga, and of the decay of SiH4, Si2H6 and GeH4) missed its marks, as only 5 gave a saddle in PBE0. With ωB97M-V added for such saddles, 9 of the same cases give one, and ωB97M-V is off by a mean of 10 kJ/mol (6.3%), and most on Si2H6, whose saddle lies under its products. Its changes between like molecules are 83% off, and too few are clear for a verdict."], "members": [{"member": "SiH3(NHMe)", "ωB97M-V": 337.7, "PBE0-D3(BJ)": 326.8, "r²SCAN-D4": 317.2, "ωB97M(2)": 344.6, "CCSD(T)": 342.0}, {"member": "GeH3(NHMe)", "ωB97M-V": 343.9, "PBE0-D3(BJ)": 335.0, "r²SCAN-D4": 326.0, "ωB97M(2)": 351.4, "CCSD(T)": 349.2}, {"member": "SnH3(NHMe)", "ωB97M-V": 270.6, "PBE0-D3(BJ)": 261.9, "r²SCAN-D4": 252.2, "ωB97M(2)": 276.7, "CCSD(T)": 274.5}], "agreement": {"margin": 4.0, "all methods": {"on_each_member's_sign": {"agree": 3, "disagree": 0}, "on_each_pair's_order": {"agree": 3, "disagree": 0}}, "PBE0-D3(BJ) against ωB97M-V": {"on_each_member's_sign": {"agree": 3, "disagree": 0}, "on_each_pair's_order": {"agree": 3, "disagree": 0}, "mean_difference": -9.5, "mean_absolute_difference_as_percent_of_the_mean_size": 3.0, "mean_absolute_difference_in_changes_between_members_as_percent_of_their_mean_size": 3.0}, "r²SCAN-D4 against ωB97M-V": {"on_each_member's_sign": {"agree": 3, "disagree": 0}, "on_each_pair's_order": {"agree": 3, "disagree": 0}, "mean_difference": -18.9, "mean_absolute_difference_as_percent_of_the_mean_size": 6.0, "mean_absolute_difference_in_changes_between_members_as_percent_of_their_mean_size": 3.5}, "ωB97M(2) against ωB97M-V": {"on_each_member's_sign": {"agree": 3, "disagree": 0}, "on_each_pair's_order": {"agree": 3, "disagree": 0}, "mean_difference": 6.83, "mean_absolute_difference_as_percent_of_the_mean_size": 2.2, "mean_absolute_difference_in_changes_between_members_as_percent_of_their_mean_size": 1.9}, "CCSD(T) against ωB97M-V": {"on_each_member's_sign": {"agree": 3, "disagree": 0}, "on_each_pair's_order": {"agree": 3, "disagree": 0}, "mean_difference": 4.5, "mean_absolute_difference_as_percent_of_the_mean_size": 1.4, "mean_absolute_difference_in_changes_between_members_as_percent_of_their_mean_size": 1.9}}}]}